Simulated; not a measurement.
{"title": "Ag dissolved in hexagonal VN", "series": ["Ag in conducting nitrides, between the sites", "Ag in conducting nitrides, on a metal's site", "Ag in conducting nitrides, on a non-metal's site", "Guests in hexagonal VN, between the sites", "Guests in hexagonal VN, on the N site", "Guests in hexagonal VN, on the V site"], "method": "Plane-wave PAW DFT in our DFT code, in a neutral periodic cell of the ideal crystal, of fixed size, at 0 K, with no zero-point energy or spin–orbit coupling. The learned potential PET-OMat-S 1.0 proposed starting structures, and gives none of the values. r²SCAN relaxed them with quicker settings: a 2×2×2 k-mesh, a smearing of 0.2 eV, coarser grids, larger cores for a host's late metals, and plane waves that fade out around 390 eV. r²SCAN's energies are single points at those structures, on a 6×6×6 mesh (interpolated from a coarser one) with that cutoff at 510 eV and a search for lower electronic and magnetic states, and are extrapolated from a smearing of 0.1 eV to none. PBEsol, RPBE and optB86b-vdW gave single points on the coarse mesh, with spin only where r²SCAN has moments and with those structures stretched to each one's own lattice, and take r²SCAN's correction for the mesh.", "definitions": "A solution energy is that of putting one guest atom in the crystal, and is positive where that costs energy. The guest comes from face-centred cubic Ag. A removed host atom goes to a reservoir at either of two limits. Each is where the host meets that pure element (body-centred cubic V; N₂ gas) or, if that comes first, where the other element's vacancies cost nothing. Each method has its own limits, which are named as in r²SCAN. These are outer bounds, which ignore antisites, the host's other compounds and any that the guest would form. A relaxation volume is by how much the defect would swell the crystal at a fixed shape (which the bulk modulus also assumes), from the cell's pressure. The strain energy is roughly what that swelling would take off the solution energy, and hasn't been taken off. A route's highest saddle includes the making of any vacancy, and so is its activation energy in equilibrium, along its easiest direction. Routes and sites that aren't listed aren't compared, and may be lower.", "known_errors": "These solution energies haven't been checked against measurements. Interstitials' barriers in compounds haven't been checked against measurements. In compounds, activation energies were on average 51% off the measured ones, and 9 of 10 were too high. That misses our mark for the values. In tests, a final mesh 1.6 times as dense moved 9 solution energies by 0.03 eV on average (0.9% of their size, and 0.06 eV at most). Cells of twice the size moved 15 solution energies by 0.05 eV on average (1.4% of their size, and 0.19 eV at most). VASP in our DFT code's place moved 9 solution energies by 0.01 eV on average (0.3% of their size, and 0.03 eV at most).", "doubts": ["Some of these results are doubtful; see the notes after them."], "host": {"name": "hexagonal VN", "structure": "WC type", "space_group": "P-6m2 (187)", "r²SCAN lattice constants, Å": [2.728, 2.728, 2.633], "r²SCAN bulk modulus, GPa": 359, "supercell": "128 sites, at least 10.53 Å from their images", "formation energy, eV per atom": {"r²SCAN": -1.35, "PBEsol": -1.38, "RPBE": -0.97, "optB86b-vdW": -1.37}, "r²SCAN mean Bader charges, e": {"V": 1.49, "N": -1.49}, "r²SCAN chemical potentials, in eV from the pure elements'": {"V-rich": {"V": 0.0, "N": -2.71}, "N-rich": {"V": -2.71, "N": 0.0}}}, "sites": {"on the V site": {"solution energy, eV": {"against pure V": {"r²SCAN": 7.05, "PBEsol": 6.82, "RPBE": 6.58, "optB86b-vdW": 6.79}, "V-rich": {"r²SCAN": 7.05, "PBEsol": 6.82, "RPBE": 6.58, "optB86b-vdW": 6.79}, "N-rich": {"r²SCAN": 4.34, "PBEsol": 4.06, "RPBE": 4.63, "optB86b-vdW": 4.06}}, "agreement": "r²SCAN, PBEsol, RPBE and optB86b-vdW put its value against pure V from 6.58 to 7.05 eV, a spread of 7% of r²SCAN's value.", "in r²SCAN": {"guest's nearest atoms' distances, Å": {"N": [2.23, 2.23, 2.23, 2.23, 2.23, 2.23], "V": [2.61, 2.61, 2.74, 2.74, 2.74, 2.74, 2.75, 2.75]}, "guest's Bader charge, e": 0.45, "guest's Bader volume, Å³": 12.2, "guest's moment, μB": 0.0, "relaxation volume, Å³": 6.4, "those distances in the perfect crystal, Å": {"N": [2.05, 2.05, 2.05, 2.05, 2.05, 2.05], "V": [2.63, 2.63]}, "guest's distance from the site, Å": 0.0, "largest move of a host atom, Å": 0.18, "strain energy of the fixed cell, eV": 0.04, "atoms around the guest (x y z from it, Å)": "N 1.49 -0.86 1.42; N 1.49 -0.86 -1.42; N -1.49 -0.86 1.42; N -1.49 -0.86 -1.42; N 0.00 1.72 -1.42; N 0.00 1.72 1.42; V 0.00 0.00 -2.61; V 0.00 0.00 2.61; V -1.40 -2.36 0.00; V 1.35 2.39 0.00; V 1.40 -2.36 0.00; V 2.74 -0.03 0.00; V -2.75 -0.03 0.00; V -1.35 2.39 0.00; N 0.00 -3.14 -1.31; N 0.00 -3.14 1.31; N 2.72 1.57 -1.31; N 2.72 1.57 1.31; N -2.72 1.57 1.31; N -2.72 1.57 -1.31"}}, "on the N site": {"solution energy, eV": {"against pure N": {"r²SCAN": 12.16, "PBEsol": 12.06, "RPBE": 11.0, "optB86b-vdW": 11.83}, "V-rich": {"r²SCAN": 9.45, "PBEsol": 9.3, "RPBE": 9.05, "optB86b-vdW": 9.09}, "N-rich": {"r²SCAN": 12.16, "PBEsol": 12.06, "RPBE": 11.0, "optB86b-vdW": 11.83}}, "agreement": "r²SCAN, PBEsol, RPBE and optB86b-vdW put its value against pure N from 11.00 to 12.16 eV, a spread of 10% of r²SCAN's value.", "in r²SCAN": {"guest's nearest atoms' distances, Å": {"V": [2.28, 2.28, 2.28, 2.28, 2.28, 2.28], "N": [2.64, 2.64, 2.76, 2.76, 2.76, 2.76, 2.76, 2.76]}, "guest's Bader charge, e": -0.41, "guest's Bader volume, Å³": 13.4, "guest's moment, μB": 0.0, "relaxation volume, Å³": 16.1, "those distances in the perfect crystal, Å": {"V": [2.05, 2.05, 2.05, 2.05, 2.05, 2.05], "N": [2.63, 2.63]}, "guest's distance from the site, Å": 0.0, "largest move of a host atom, Å": 0.23, "strain energy of the fixed cell, eV": 0.27, "atoms around the guest (x y z from it, Å)": "V 0.00 -1.77 -1.44; V 1.54 0.89 -1.44; V -1.54 0.89 -1.44; V 0.00 -1.77 1.44; V 1.54 0.89 1.44; V -1.54 0.89 1.44; N 0.00 0.00 -2.64; N 0.00 0.00 2.64; N 1.35 -2.40 0.00; N -1.35 -2.40 0.00; N 2.76 0.03 0.00; N -2.76 0.03 0.00; N -1.40 2.37 0.00; N 1.40 2.37 0.00; V -2.73 -1.58 -1.31; V 2.73 -1.58 -1.31; V -2.73 -1.58 1.32; V 2.73 -1.58 1.32; V 0.00 3.15 -1.31; V 0.00 3.15 1.32"}}, "added, as an interstitial": {"solution energy, eV": {"r²SCAN": 15.36, "PBEsol": 15.16, "RPBE": 14.48, "optB86b-vdW": 14.88}, "agreement": "r²SCAN, PBEsol, RPBE and optB86b-vdW put it from 14.48 to 15.36 eV, a spread of 6% of r²SCAN's value.", "in r²SCAN": {"form": "The guest is on a site of V, 0.44 Å from its centre. An atom of V (2.2 Å from the guest) lies off the sites, 1.7 Å from an atom of N.", "guest's nearest atoms' distances, Å": {"N": [1.98, 2.15, 2.23, 2.25, 2.54], "V": [2.18, 2.45, 2.5, 2.54]}, "guest's Bader charge, e": 0.35, "guest's Bader volume, Å³": 11.8, "guest's moment, μB": 0.0, "relaxation volume, Å³": 24.6, "atoms around the guest (x y z from it, Å)": "N 1.34 -0.72 1.26; N 1.20 -0.64 -1.66; V -1.36 1.12 -1.29; N -1.79 -0.62 1.18; N -0.35 1.92 1.11; V -0.29 0.21 2.43; V 1.15 -2.20 -0.23; V 2.52 0.19 -0.24; N -1.81 -0.68 -1.64; N -0.02 1.98 -1.87; V -1.69 -2.15 -0.22; V 1.06 2.61 -0.26; V -0.23 0.13 -2.97; N -0.29 -2.92 1.09; V -3.18 0.19 -0.18; N 2.43 1.79 1.07; N -0.29 -2.92 -1.54; V -1.88 2.77 -0.09; N 2.47 1.80 -1.56; V 1.10 -2.18 2.44; V 2.48 0.22 2.43", "strain energy of the fixed cell, eV": 0.63}}}, "compared": {"V-rich": {"lowest of these sites": {"r²SCAN": "V site", "PBEsol": "V site", "RPBE": "V site", "optB86b-vdW": "V site"}, "each route's highest saddle over the guest on its lowest site, eV": {"as an interstitial": {"r²SCAN": 9.57, "PBEsol": 9.78, "RPBE": 9.21, "optB86b-vdW": 9.47}, "by V vacancies": {"r²SCAN": 6.8, "PBEsol": 7.26, "RPBE": 6.21, "optB86b-vdW": 7.03}, "by N vacancies": {"r²SCAN": 5.98, "PBEsol": 6.0, "RPBE": 5.61, "optB86b-vdW": 5.75}}, "lowest of these routes": {"r²SCAN": "by N vacancies", "PBEsol": "by N vacancies", "RPBE": "by N vacancies", "optB86b-vdW": "by N vacancies"}}, "N-rich": {"lowest of these sites": {"r²SCAN": "V site", "PBEsol": "V site", "RPBE": "V site", "optB86b-vdW": "V site"}, "each route's highest saddle over the guest on its lowest site, eV": {"as an interstitial": {"r²SCAN": 12.28, "PBEsol": 12.54, "RPBE": 11.15, "optB86b-vdW": 12.2}, "by V vacancies": {"r²SCAN": 4.09, "PBEsol": 4.5, "RPBE": 4.26, "optB86b-vdW": 4.3}, "by N vacancies": {"r²SCAN": 14.11, "PBEsol": 14.28, "RPBE": 11.44, "optB86b-vdW": 13.96}}, "lowest of these routes": {"r²SCAN": "by V vacancies", "PBEsol": "by V vacancies", "RPBE": "by V vacancies", "optB86b-vdW": "by V vacancies"}}}, "notes_on_the_results": {"doubts": ["The route as an interstitial has doubts, which its own record lists.", "The route by V vacancies has doubts, which its own record lists.", "The route by N vacancies has doubts, which its own record lists."]}, "run_times": ["r²SCAN relaxation of the perfect supercell, in our DFT code (128 atoms): 50 s on 16 vCPUs (AMD EPYC).", "r²SCAN single points at the full cutoff, on the fine mesh with a search for lower electronic states, and on the coarse mesh, in our DFT code, 3 runs (128 atoms): 379 to 541 s each on 32 vCPUs (AMD EPYC, Intel Xeon).", "single points in PBEsol, RPBE, optB86b-vdW, in our DFT code, 3 runs (128 atoms): 97 to 156 s each on 8 vCPUs (AMD EPYC).", "relaxations of a reference crystal or molecule in each functional, in our DFT code, 8 runs (1 to 2 atoms): 8 to 26 s each on 8 vCPUs (AMD EPYC).", "a search for single sites' forms with the learned potential PET-OMat-S 1.0, which only proposes structures, 2 runs (128 atoms): 58 to 88 s each on 4 vCPUs (Intel Xeon).", "r²SCAN relaxations of one site, in our DFT code, 2 runs (128 atoms): 100 to 113 s each on 8 vCPUs (Intel Xeon).", "a search for forms and paths with the learned potential PET-OMat-S 1.0, which only proposes structures (129 atoms): 2,668 s on 8 vCPUs (AMD EPYC).", "a stretch of the search for the lowest path, which is many r²SCAN relaxations and elastic bands, in our DFT code, 7 runs (129 atoms): 2,723 to 4,217 s each on 16 vCPUs (AMD EPYC, Intel Xeon).", "a stretch of the search for the lowest path, which is many r²SCAN relaxations and elastic bands, in our DFT code (129 atoms): 42 s on one H100.", "r²SCAN single points at the full cutoff, on the fine mesh with a search for lower electronic states, and on the coarse mesh, in our DFT code, 4 runs (129 atoms): 38 to 49 s each on one H100.", "single points in PBEsol, RPBE, optB86b-vdW, in our DFT code (129 atoms): 27 s on one H100.", "single points in HSE06, in our DFT code (129 atoms): 56 s on one H100."]}